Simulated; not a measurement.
{"material": "amorphous H₄₃Si₃₀N₁₇O₁₀ at 2.040 g/cm³", "nominal_atomic_percent": {"H": 43.0, "N": 17.0, "O": 10.0, "Si": 30.0}, "how_its_cells_were_made": "Learned potentials (NEPs) cooled 6 melts of about 142 atoms (starting temperature 3100 to 3500 K) at 6.7 to 7.7 K/ps, at the stated density. Of several coolings of each, the amorphous one of lowest energy was annealed by the learned potential PET-MAD. The amorphous ones were 6 from the NEP fitted to PBEsol. VASP, in r²SCAN+rVV10 without spin, then relaxed each glass's atoms at 0 K. Springs hindered gas molecules from forming while it was hot, and O from bonding to C or H. The density is an input. So fast a quench leaves far more dangling bonds than a real film has, and the composition may really crystallise or unmix.", "remarks": ["Some of these results are doubtful; see the notes after them."], "cell": "Number 2 of 5. One cell's values scatter about the glass's.", "atoms_in_the_cell": {"H": 60, "N": 24, "O": 14, "Si": 42}, "structure": {"method": "A learned potential's quench, last relaxed in r²SCAN+rVV10 by our DFT code.", "cubic_cell_side_angstrom": 11.358, "positions_angstrom": {"H": [[5.9, 9.29, 10.86], [9.38, 4.19, 1.06], [7.62, 6.75, 6.98], [5.29, 9.61, 6.39], [7.75, 0.38, 2.77], [9.0, 11.21, 9.12], [10.19, 2.15, 9.08], [4.49, 2.3, 5.6], [9.59, 8.86, 0.03], [3.66, 8.23, 0.74], [6.74, 5.42, 5.06], [9.16, 1.6, 6.5], [0.49, 9.2, 1.51], [3.35, 6.45, 4.66], [3.74, 4.37, 3.86], [4.68, 8.31, 5.27], [10.09, 4.59, 3.72], [5.45, 6.71, 0.75], [1.6, 5.35, 10.81], [0.75, 8.05, 7.74], [1.15, 5.42, 8.15], [10.88, 4.28, 9.81], [2.51, 5.68, 1.69], [8.88, 6.12, 9.11], [6.22, 8.19, 4.6], [6.99, 3.76, 7.76], [7.49, 1.46, 8.11], [10.74, 10.3, 8.37], [1.02, 2.05, 10.34], [8.02, 2.2, 0.83], [5.0, 5.4, 6.3], [3.96, 7.36, 2.98], [1.14, 10.42, 6.72], [0.56, 6.83, 5.65], [0.18, 5.15, 1.59], [3.61, 0.79, 2.46], [4.85, 2.62, 7.59], [2.01, 7.06, 9.49], [4.74, 0.75, 9.11], [0.18, 8.92, 10.37], [6.22, 3.71, 3.61], [7.15, 0.73, 10.38], [5.4, 0.65, 6.63], [2.17, 3.46, 0.85], [5.82, 8.24, 7.59], [5.76, 1.46, 3.76], [3.76, 10.44, 7.53], [9.98, 7.52, 7.05], [0.1, 1.11, 7.49], [4.29, 7.23, 9.9], [10.11, 1.48, 0.5], [2.36, 9.41, 11.3], [2.74, 1.24, 6.87], [10.46, 6.67, 11.01], [0.98, 7.24, 0.74], [3.17, 2.54, 9.33], [8.26, 4.49, 3.33], [1.15, 3.04, 8.04], [4.03, 9.94, 9.86], [6.42, 2.69, 5.8]], "N": [[10.02, 7.26, 2.08], [2.17, 8.76, 5.01], [11.17, 4.35, 6.18], [8.25, 9.18, 3.43], [2.35, 2.17, 4.4], [1.04, 11.12, 4.09], [7.92, 6.86, 0.07], [4.15, 4.9, 11.19], [2.6, 4.36, 6.24], [5.7, 3.04, 9.99], [10.89, 2.16, 4.44], [8.94, 6.73, 4.7], [10.23, 10.86, 2.27], [3.14, 7.07, 7.08], [5.68, 9.08, 2.13], [10.82, 8.8, 4.24], [7.06, 6.65, 2.73], [9.51, 11.14, 4.82], [1.8, 11.16, 9.09], [6.72, 4.43, 0.86], [8.36, 3.74, 10.03], [6.34, 5.69, 9.47], [3.79, 11.15, 4.91], [8.09, 9.28, 6.54]], "O": [[6.71, 10.89, 4.79], [8.2, 2.11, 4.13], [4.69, 2.56, 1.15], [7.81, 10.18, 0.89], [1.12, 6.99, 3.21], [6.61, 10.46, 8.5], [3.88, 5.03, 8.57], [0.76, 1.55, 2.12], [3.06, 0.8, 11.35], [1.15, 4.33, 3.86], [7.68, 8.24, 9.14], [5.41, 0.04, 0.8], [3.02, 9.73, 2.66], [0.61, 11.22, 0.13]], "Si": [[4.65, 5.8, 9.79], [8.13, 10.13, 5.18], [11.06, 3.91, 4.56], [9.41, 1.52, 5.06], [4.03, 8.56, 2.13], [0.81, 7.81, 4.59], [4.57, 2.21, 8.97], [0.52, 11.1, 7.87], [9.51, 7.89, 3.61], [5.31, 3.7, 0.18], [9.47, 7.45, 0.45], [2.53, 10.22, 4.17], [9.01, 6.54, 6.5], [5.33, 10.87, 5.69], [9.8, 3.6, 9.04], [4.18, 1.03, 1.16], [6.63, 2.5, 4.35], [3.4, 7.67, 5.5], [1.73, 0.77, 10.46], [3.07, 9.97, 8.74], [11.01, 0.67, 1.32], [8.2, 3.61, 0.39], [2.55, 4.84, 0.46], [7.07, 9.02, 7.82], [6.76, 6.14, 1.11], [8.51, 10.6, 2.3], [6.88, 4.03, 9.21], [7.74, 5.68, 4.01], [3.71, 5.43, 7.01], [7.59, 0.3, 9.04], [6.71, 8.26, 3.22], [1.14, 4.28, 7.21], [2.13, 7.87, 8.25], [7.69, 6.74, 9.71], [9.44, 4.27, 6.77], [10.81, 10.46, 3.93], [0.94, 1.47, 3.78], [3.36, 1.36, 5.52], [0.27, 6.59, 1.89], [6.19, 9.99, 0.75], [2.54, 3.89, 4.57], [0.92, 9.49, 0.15]]}}, "density": {"method": "It's an input.", "g_per_cm3": 2.04}, "pressure": {"method": "The static pressure at that density, in r²SCAN+rVV10 by our DFT code.", "known_error": "It was within 1.5 GPa of VASP's in 19 films. It depends on the quench, and isn't a prediction of a deposited film's stress.", "gpa": 2.8}, "thermal_conductivity": {"method": "Calculated by the harmonic theory of Allen and Feldman, in r²SCAN+rVV10 without spin, by our plane-wave PAW DFT code. That relaxed the cell's atoms again at its volume, to 0.003 eV/Å, and found its force constants by perturbation theory, at 500 eV and the k-point (¼, ¼, ¼). They were interpolated to 4×4×4 wavevectors, with the long-ranged forces of the Born charges. A mode's diffusivity sums its couplings to the others by the heat flux, and we gave that sum's delta function a Gaussian's standard deviation of 1.8 meV, which is four spacings of the lower half of the modes. The modes have Bose–Einstein statistics, and the structure is frozen at every temperature. Anharmonicity, the long free paths of sound waves, any electrons' heat and a film's interfaces are left out.", "known_error": "It failed its check, and can read far too low. For 17 films of silicon nitride, silicon and carbon at room temperature, it gave a median 0.7 of the measured value, and 0.4 to 1.0 for eight in ten. It told them apart no better than one constant does. Hydrogenated silicon came out at a third of the measured value, and a bulk diamond-like carbon at under a tenth. Three carbon films read 0.8 to 1.5 at room temperature, and 0.4 to 0.9 at 100 K.", "at_300_k_w_per_m_k": 0.572, "along_x_y_and_z_at_300_k_w_per_m_k": [0.639, 0.608, 0.47], "by_temperature_w_per_m_k": {"100 K": 0.302, "150 K": 0.399, "200 K": 0.468, "250 K": 0.525, "300 K": 0.572, "400 K": 0.644, "500 K": 0.692, "600 K": 0.725}}, "dielectric_response": {"method": "Perturbation theory in r²SCAN+rVV10 by our DFT code, on a shifted 2×2×2 mesh, with the ions' part from the harmonic modes at Γ. One soft mode can dominate that part in a cell.", "known_error": "These weren't checked against measurements, and defect levels in a quenched cell's gap can inflate them. In 16 cells the electronic constant was a median 7% above that of a method in VASP, and the static one 11%.", "electronic_dielectric_constant": 3.38, "static_dielectric_constant": 6.06, "mean_born_charges_e": {"H": -0.41, "N": -2.32, "O": -1.93, "Si": 2.56}}, "notes_on_the_results": {"remarks": ["At this density 1 of the 6 melts ended with a large hole, or with no network that runs through the cell in all three directions, and is left out.", "The cells together hold free molecules, which a real film might lose: 1 H4Si."]}, "run_times": ["r²SCAN+rVV10 relaxation, perturbation theory with a field and Allen–Feldman sums in our DFT code (140 atoms): 1,525 s on 16 vCPUs (AMD EPYC)."]}